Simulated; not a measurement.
{"formula": "C8H8O3", "space_group": "Cc", "property": "refractive index and optical absorption", "method": {"name": "r²SCAN+rVV10 by independent particles, moved to HSE06's gap, without excitons, local fields, phonons or spin–orbit coupling", "program": "dft", "known_error": "In our tests on three crystals of molecules or rare-gas atoms the refractive index was 6 to 9% too high, partly because their relaxed cells are denser than the measured ones."}, "notes": ["Local fields, which are strong in a molecule or a molecular ion, would lower the index most along its bonds, and can halve the birefringence, though they hardly changed a carbonate's.", "The onsets rest on HSE06's gap, which is too narrow in such crystals, and leave out excitons, which lower a real edge and so take back much of that error, or reverse it. In our two tests, that gap lay 0.3 and 0.4 eV above the measured edge of absorption.", "The remaining notes are on the crystal's structure and ground state.", "In a crystal of molecules, the gap in r²SCAN+rVV10 was typically 35 to 45% narrower than by G₀W₀ in our tests."], "values": {"refractive_index_at_long_wavelengths": 1.77, "electronic_permittivity": 3.12, "refractive_index_at_589_nm": 1.82, "refractive_index_at_589_nm_by_polarisation": {"along b": 1.57, "at 24° from c": 1.77, "at 40° from a": 2.09}, "birefringence_at_long_wavelengths": 0.436, "birefringence_at_589_nm": 0.522, "abbe_number": 17, "onset_of_direct_absorption_at_1_per_μm_eV": 4.28, "onset_above_band_gap_eV": 0.07, "onset_of_direct_absorption_at_10_per_μm_eV": 4.31, "direct_absorption_at_589_nm_per_μm": 0, "efficiency_of_an_ideal_solar_cell_0.5_μm_thick_by_direct_absorption_percent": 0.0}, "structure": {"cell": {"a": 16.994, "b": 7.012, "c": 5.984, "beta": 105.63}, "sites": [["C", "4a", 0, 0.1687, 0], ["C", "4a", 0.0142, 0.3292, 0.4357], ["C", "4a", 0.0752, 0.1768, 0.1609], ["C", "4a", 0.0833, 0.2556, 0.3809], ["C", "4a", 0.1635, 0.2503, 0.5499], ["C", "4a", 0.2403, 0.3152, 0.9329], ["C", "4a", 0.431, 0.2602, 0.5571], ["C", "4a", 0.4384, 0.1787, 0.7757], ["H", "4a", 0.0201, 0.3916, 0.6048], ["H", "4a", 0.1289, 0.1205, 0.1193], ["H", "4a", 0.2276, 0.3775, 0.0854], ["H", "4a", 0.2578, 0.1661, 0.965], ["H", "4a", 0.2886, 0.3944, 0.885], ["H", "4a", 0.3139, 0.2296, 0.4549], ["H", "4a", 0.3847, 0.1213, 0.8171], ["H", "4a", 0.4929, 0.3933, 0.3299], ["O", "4a", 0.1645, 0.329, 0.7535], ["O", "4a", 0.2244, 0.1762, 0.5134], ["O", "4a", 0.3593, 0.2723, 0.3944]], "relaxed_in": "r²SCAN+rVV10", "starting_structure": "a measured one from the Crystallography Open Database"}, "ground_state": {"method": "r²SCAN+rVV10", "program": "dft", "energy_above_hull_meV_per_atom": 190, "magnetic_order": "none"}, "notes_on_the_results": {"notes": ["Every transition is moved up by 0.77 eV, which makes the least direct gap 4.21 eV, as in HSE06. That is also its band gap, to within 0.02 eV.", "The transition across r²SCAN+rVV10's least direct gap, at Γ, is forbidden or nearly so: its Kane energy 2|p|²/m is under 0.01 eV. The first transition at that point whose mean Kane energy is 1 eV or more lies 0.11 eV higher.", "Some polarisation reaches 1 per μm at 4.27 eV, and at 4.36 eV all of them do, a spread of 0.09 eV. The first polarisation lies at 51° from a and the last along b, 90° apart.", "Up to 11 eV, the mean ε₂, smoothed by 0.1 eV, has 5 peaks, of which the lowest in energy and the most prominent are 7.0 at 4.5 eV, 4.0 at 5.4 eV, 3.2 at 6.2 eV and 2.3 at 8.0 eV.", "The remaining notes are on the crystal's structure and ground state.", "Its volume ends 9% smaller than in the measured structure from which it began. The calculation leaves out thermal and zero-point expansion."]}, "run_times": {"this_property": ["HSE06 single point with band energies (38 atoms, 16 k-points, bands at 4 k-points): 27 s on 16 vCPUs (Intel Xeon).", "r²SCAN+rVV10 single point with independent-particle optics (38 atoms, 48 k-points, 145 bands, k·p interpolation between the k-points): 31 s on 16 vCPUs (Intel Xeon).", "r²SCAN+rVV10 single point with independent-particle optics (38 atoms, 48 k-points, 1 k-point for the optics, 53 empty bands): 25 s on 16 vCPUs (Intel Xeon).", "Together these used 22 vCPU-minutes."]}}